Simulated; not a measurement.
{"formula": "Ta2VTe6", "space_group": "C2/m", "property": "orbital make-up of the electronic states", "method": {"name": "r²SCAN+rVV10, with Löwdin's projections of the states", "program": "our DFT code", "known_error": "In our tests on 61 crystals, our DFT code and VASP agreed within 0.05 eV on a centre and 1 point on a share nine times in ten, but another choice of orbitals often changes a share by 10 to 60% of itself, and typically moves a centre by 0.1 eV, or by 0.3 for an early metal's d and 0.7 for a metal's p."}, "notes": ["Our DFT code projects the states on free atoms' orbitals, made orthogonal by Löwdin's method, and our own script averages over energy, so counts and shares are approximate.", "A shell's centre is the mean energy of the middle 80% of its filled states, over all its element's atoms, and its marks are the means around their 10% and 90% points. Its count includes its share of the bonds, so a formally empty shell has one too.", "Energies are from the Fermi level, and states are counted down to −17 eV. A shell may have gaps between its marks, so its centre is a mean and needn't be a level. Weight in a distant band can pull a mark far out, and the centre too.", "Densities of states are of both spins, and are converged to about 5%, except beside narrow peaks and in dips. Those at the Fermi level are averaged over about 0.1 eV, so beside a steep edge they take in its tail.", "The rest of the states lies in shells that aren't named, such as most elements' outer s, or in no orbital, as between the atoms. Most metals' empty p shells aren't projected on, so their neighbours' counts and shares take in part of that weight.", "These states are calculated without spin–orbit coupling, which would split Ta 5d and Te 5p.", "The remaining notes are on the crystal's structure and ground state.", "r²SCAN+rVV10 can give a metal moments that are too large, or that the real one lacks, and can choose the wrong order."], "caution": "The crystal's structure or ground state is in some doubt; see the notes after the results.", "values": {"filled_shells": {"Ta 5d": {"electrons_per_atom": 4.0, "centre_eV": -2.84, "lower_mark_eV": null, "upper_mark_eV": -0.7}, "V 3d": {"electrons_per_atom": 3.9, "centre_eV": -1.39, "lower_mark_eV": -3.7, "upper_mark_eV": -0.3}, "Te 5s": {"electrons_per_atom": 1.8, "centre_eV": -11.31, "lower_mark_eV": -12.2, "upper_mark_eV": -7.6}, "Te 5p": {"electrons_per_atom": 4.3, "centre_eV": -2.94, "lower_mark_eV": -4.9, "upper_mark_eV": -1.1}}, "states_at_the_fermi_level_per_eV_per_atom": 0.26, "mean_states_per_eV_per_atom_in_ranges_from_the_fermi_level": {"−1.5 to 0 eV": 0.61, "−0.3 to 0 eV": 0.48, "0 to 0.3 eV": 0.19, "0 to 1.5 eV": 0.53}, "shares_at_the_fermi_level_percent": {"Ta 5d": 40, "Te 5p": 38, "V 3d": 18, "Te 5s": 1, "the rest": 3}, "states_at_the_fermi_level_per_eV_per_atom_of_its_element": {"Ta 5d": 0.47, "V 3d": 0.42, "Te 5s": 0.005, "Te 5p": 0.15}}, "structure": {"cell": {"a": 17.636, "b": 3.711, "c": 8.206, "beta": 110.09}, "sites": [["Ta", "4i", 0.3494, 0, 0.6914], ["V", "2a", 0, 0, 0], ["Te", "4i", 0.1653, 0, 0.0711], ["Te", "4i", 0.173, 0, 0.5776], ["Te", "4i", 0.4928, 0, 0.25]], "relaxed_in": "r²SCAN+rVV10", "starting_structure": "a calculated one from the Alexandria database"}, "ground_state": {"method": "r²SCAN+rVV10", "program": "our DFT code", "energy_above_hull_meV_per_atom": 32, "magnetic_order": "antiferromagnetic"}, "notes_on_the_results": {"notes": ["Part of Ta 5d lies far down, among the s bands, which pull its lower mark down to −7.4 eV, so that isn't given as a value.", "Within 1.5 eV of the Fermi level the density of states, per eV and atom and averaged over about 0.1 eV, is highest (0.98) at the lower end of that range. Within 1.5 eV of the Fermi level it is lowest (0.17) at +0.15 eV.", "The remaining notes are on the crystal's structure and ground state.", "In its magnetic order, a distortion shifts atoms by up to 0.01 Å, which is averaged out in the structure that is given."]}, "run_times": {"this_property": ["Our DFT code, r²SCAN+rVV10 single point with density of states (18 atoms, 150 k-points, 720-point k-mesh for the density of states, spin-polarised): 4.3 min on 16 vCPUs (AMD EPYC)."]}}